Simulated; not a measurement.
{"material": "amorphous Ta₀.₈Hf₀.₂O₂.₄ on Si", "family": "amorphous insulators on silicon, germanium and other cubic channels", "design": {"channel": "Si", "host": "Ta", "guest": "Hf", "share": 0.2, "nitrogen": 0}, "what": "one periodic stack of amorphous Ta₀.₈Hf₀.₂O₂.₄ and Si(001), with two interfaces", "formula": "Hf6Ta24O88Si88", "method": "A stack is periodic, with two abrupt interfaces on Si(001), and has no native oxide, interlayer, hydrogen or fixed charge. The insulator has just enough extra anions to take the electrons of the faces' cut bonds. The insulator was melted and quenched between the faces by the learned potential PET-MAD, with every mass set to 25 u, under restraints that keep the channel whole, its back bonds free of anions, the anions apart and the film unpolarised. Then r²SCAN relaxed it for up to about eight steps at one k-point, with the channel's inner planes held, and lined up the two sides by the potentials at their atoms. The insulator's edges are medians over 6 cells of the glass alone, which PET-MAD quenched and r²SCAN relaxed. They are from PBE0 with 1/ε∞ of exact exchange, in one snapshot of PET-MAD's zero-point and 300 K vibrations. The channel's edges are HSE06's at r²SCAN's lattice, with the valence edge raised as spin–orbit coupling raises r²SCAN's. The code is our DFT code, but for the channel's lattice and spin–orbit shift and the glass's ε∞, which are VASP's.", "check_against_measurements": {"summary": "This method failed its check, against internal photoemission from one group on 12 channels and photoemission from seven groups on silicon. Between channels, a change in the insulator's conduction edge over the channel's valence edge was 0.68 eV off (root mean square), where 0.5 was allowed and predicting no change gives 0.70. A change of insulator was 0.69 eV off for electrons, against 0.64, and 0.87 for holes, against 0.92. Without silica, both were about twice as far off as predicting no change. Against internal photoemission, the conduction edges of insulators other than silica lay 0.5 eV too low on silicon, on average, and 0.5 eV too high on germanium. Barriers for holes were 0.7 eV too high on average, and Al₂O₃'s and HfO₂'s on silicon 0.9 to 2.3 eV too high. Nine of the alloy channels weren't compared, SiGe among them. The channel's gap, which the barrier for electrons subtracts, is unchecked, as are the density, the permittivity and the bonds.", "properties": {}}, "caveats": ["The potential feels no long-range field, and it sets where the ions near the interface end up, and so the interface's dipole. Melting eight pairs again in r²SCAN moved their mean barriers by up to 0.7 eV, and the standard errors leave that out.", "A stack has a gap if r²SCAN gives it over 0.3 eV at its one k-point. The others are averaged in, and the mean is unsound if they are the majority.", "By our own rule, a cell is partly crystallised if its cations' strongest Bragg peak is over half a perfect crystal's. Glassy ones have 0.15 to 0.4 of it, and some lie between.", "The hybrid's gaps of these glasses can miss those of real films by about 2 eV either way. Silica's is 9.9 eV against a measured 8.9 (Afanas'ev and Stesmans, 2000)."], "against_photoemission": "This very pair wasn't compared. In the check's Ta₂O₅ on Si, the barrier for holes is 0.53 eV above one group's measured value. This design may miss by another amount.", "this_stack": {"electron_barrier_ev": 0.675, "hole_barrier_ev": 3.964, "r2scan_gap_at_one_k_point_ev": 0.783}, "mean_of_all_stacks": {"electron_barrier_ev": 0.669, "hole_barrier_ev": 3.971, "percent_with_a_gap": 100.0}, "partly_crystallised": false, "strongest_bragg_peak_of_the_cations": 0.255, "mean_atom_of_the_channel_faces": {"bonds_to_insulator_anions": 2.062, "bonds_to_insulator_cations": 0.0, "bonds_along_the_face": 0.0, "share_with_under_four_bonds": 0.0}, "largest_force_left_ev_angstrom": 0.081, "quench_ps": 13.8, "structure_from_learned_potential": {"lattice_angstrom": [[10.88, 0.0, 0.0], [0.0, 10.88, 0.0], [0.0, 0.0, 30.437]], "sites_fractional": [["Si", 0.9739, 0.9743, 0.4431], ["Si", 0.27, 0.2623, 0.4507], ["Si", 0.9704, 0.474, 0.4459], ["Si", 0.2693, 0.7853, 0.4453], ["Si", 0.4754, 0.989, 0.4448], ["Si", 0.7514, 0.2837, 0.4499], ["Si", 0.4185, 0.4917, 0.4691], ["Si", 0.7619, 0.7811, 0.4435], ["Si", 0.1263, 0.3731, 0.4053], ["Si", 0.3685, 0.1275, 0.4012], ["Si", 0.1206, 0.8754, 0.3992], ["Si", 0.3748, 0.6237, 0.407], ["Si", 0.6109, 0.3911, 0.4056], ["Si", 0.8646, 0.131, 0.4057], ["Si", 0.6206, 0.8842, 0.4002], ["Si", 0.8675, 0.6244, 0.4034], ["Si", 0.9999, 0.248, 0.3596], ["Si", 0.2472, 0.0015, 0.3564], ["Si", 0.9975, 0.7441, 0.3574], ["Si", 0.2488, 0.5014, 0.3596], ["Si", 0.5026, 0.2536, 0.3593], ["Si", 0.7499, 0.0058, 0.3572], ["Si", 0.4998, 0.7461, 0.3589], ["Si", 0.7438, 0.4976, 0.3584], ["Si", 0.125, 0.125, 0.3128], ["Si", 0.375, 0.375, 0.3128], ["Si", 0.125, 0.625, 0.3128], ["Si", 0.375, 0.875, 0.3128], ["Si", 0.625, 0.125, 0.3128], ["Si", 0.875, 0.375, 0.3128], ["Si", 0.625, 0.625, 0.3128], ["Si", 0.875, 0.875, 0.3128], ["Si", 0.0, 0.0, 0.2681], ["Si", 0.25, 0.25, 0.2681], ["Si", 0.0, 0.5, 0.2681], ["Si", 0.25, 0.75, 0.2681], ["Si", 0.5, 0.0, 0.2681], ["Si", 0.75, 0.25, 0.2681], ["Si", 0.5, 0.5, 0.2681], ["Si", 0.75, 0.75, 0.2681], ["Si", 0.125, 0.375, 0.2234], ["Si", 0.375, 0.125, 0.2234], ["Si", 0.125, 0.875, 0.2234], ["Si", 0.375, 0.625, 0.2234], ["Si", 0.625, 0.375, 0.2234], ["Si", 0.875, 0.125, 0.2234], ["Si", 0.625, 0.875, 0.2234], ["Si", 0.875, 0.625, 0.2234], ["Si", 0.0, 0.25, 0.1787], ["Si", 0.25, 0.0, 0.1787], ["Si", 0.0, 0.75, 0.1787], ["Si", 0.25, 0.5, 0.1787], ["Si", 0.5, 0.25, 0.1787], ["Si", 0.75, 0.0, 0.1787], ["Si", 0.5, 0.75, 0.1787], ["Si", 0.75, 0.5, 0.1787], ["Si", 0.125, 0.125, 0.134], ["Si", 0.375, 0.375, 0.134], ["Si", 0.125, 0.625, 0.134], ["Si", 0.375, 0.875, 0.134], ["Si", 0.625, 0.125, 0.134], ["Si", 0.875, 0.375, 0.134], ["Si", 0.625, 0.625, 0.134], ["Si", 0.875, 0.875, 0.134], ["Si", 0.0053, 0.9979, 0.0876], ["Si", 0.2502, 0.2448, 0.0885], ["Si", 0.001, 0.4991, 0.0884], ["Si", 0.2482, 0.7491, 0.0886], ["Si", 0.5013, 0.0002, 0.0881], ["Si", 0.75, 0.2466, 0.0897], ["Si", 0.502, 0.5009, 0.0902], ["Si", 0.7488, 0.7462, 0.09], ["Si", 0.1253, 0.3695, 0.0443], ["Si", 0.3734, 0.1199, 0.0415], ["Si", 0.1267, 0.869, 0.0401], ["Si", 0.3734, 0.6202, 0.0459], ["Si", 0.6258, 0.3743, 0.0464], ["Si", 0.8751, 0.1227, 0.0446], ["Si", 0.6234, 0.8666, 0.0449], ["Si", 0.8646, 0.6168, 0.0445], ["Si", 0.9762, 0.2695, 0.0002], ["Si", 0.2782, 0.9691, 0.9944], ["Si", 0.9733, 0.7547, 0.0013], ["Si", 0.2731, 0.4734, 0.0014], ["Si", 0.4818, 0.2737, 0.0028], ["Si", 0.7762, 0.9656, 0.004], ["Si", 0.4811, 0.7565, 0.0005], ["Si", 0.7605, 0.473, 0.9966], ["O", 0.324, 0.4997, 0.7216], ["Ta", 0.8173, 0.972, 0.5854], ["Ta", 0.2951, 0.064, 0.8862], ["O", 0.4796, 0.9192, 0.6938], ["Ta", 0.6169, 0.6577, 0.5354], ["O", 0.6503, 0.6159, 0.6817], ["O", 0.4053, 0.9484, 0.612], ["O", 0.0538, 0.5112, 0.7883], ["O", 0.7842, 0.3499, 0.6647], ["O", 0.6828, 0.8404, 0.6483], ["O", 0.201, 0.2103, 0.495], ["Ta", 0.8885, 0.0324, 0.678], ["O", 0.3761, 0.2065, 0.9011], ["O", 0.6324, 0.2717, 0.5869], ["O", 0.9426, 0.9402, 0.6294], ["Hf", 0.6318, 0.6845, 0.8008], ["Ta", 0.3306, 0.1173, 0.6123], ["O", 0.5236, 0.0584, 0.4889], ["O", 0.6789, 0.7419, 0.487], ["O", 0.8041, 0.2351, 0.9123], ["O", 0.884, 0.8749, 0.7114], ["O", 0.0532, 0.3989, 0.6597], ["O", 0.6069, 0.0717, 0.871], ["O", 0.5933, 0.2797, 0.8064], ["O", 0.9472, 0.0581, 0.8698], ["Ta", 0.5631, 0.5703, 0.9095], ["O", 0.5267, 0.4109, 0.8853], ["O", 0.246, 0.0169, 0.9445], ["O", 0.6568, 0.0249, 0.5641], ["O", 0.8932, 0.6986, 0.6397], ["O", 0.4039, 0.9154, 0.8776], ["O", 0.152, 0.1469, 0.8627], ["O", 0.2049, 0.7484, 0.4922], ["Ta", 0.5218, 0.9662, 0.8271], ["O", 0.4118, 0.6348, 0.886], ["O", 0.0145, 0.1412, 0.692], ["O", 0.0409, 0.2733, 0.5613], ["O", 0.7195, 0.0128, 0.9566], ["O", 0.03, 0.5314, 0.4915], ["O", 0.2703, 0.6384, 0.7975], ["Ta", 0.0897, 0.1238, 0.5335], ["O", 0.1863, 0.9105, 0.849], ["O", 0.5333, 0.5853, 0.7568], ["Ta", 0.7941, 0.9302, 0.7719], ["Ta", 0.5819, 0.157, 0.5372], ["O", 0.2413, 0.2729, 0.6154], ["O", 0.9635, 0.4948, 0.5874], ["O", 0.3957, 0.1, 0.8296], ["O", 0.6862, 0.8725, 0.8199], ["O", 0.7735, 0.5612, 0.7994], ["O", 0.3771, 0.8824, 0.46], ["O", 0.0811, 0.4018, 0.8979], ["O", 0.0555, 0.0188, 0.4849], ["O", 0.203, 0.516, 0.5764], ["O", 0.6923, 0.5054, 0.9506], ["O", 0.4217, 0.1709, 0.5617], ["Ta", 0.1565, 0.6046, 0.5231], ["O", 0.9329, 0.5836, 0.8764], ["O", 0.7146, 0.7743, 0.7482], ["O", 0.1924, 0.0543, 0.5745], ["O", 0.7467, 0.5744, 0.5595], ["Ta", 0.5074, 0.8327, 0.6408], ["O", 0.2106, 0.5333, 0.9585], ["Hf", 0.9184, 0.4067, 0.7038], ["Ta", 0.1093, 0.3871, 0.602], ["O", 0.3131, 0.3862, 0.8137], ["O", 0.9023, 0.3331, 0.8415], ["O", 0.8706, 0.8742, 0.4607], ["O", 0.9201, 0.0635, 0.5511], ["O", 0.5355, 0.6855, 0.9586], ["O", 0.8675, 0.3748, 0.4631], ["O", 0.5207, 0.5373, 0.5068], ["Ta", 0.7855, 0.7161, 0.6899], ["O", 0.4273, 0.6877, 0.6639], ["O", 0.0082, 0.6781, 0.9574], ["O", 0.7706, 0.0607, 0.7262], ["O", 0.5556, 0.0369, 0.7704], ["O", 0.8775, 0.3797, 0.9872], ["O", 0.4844, 0.1614, 0.6481], ["Ta", 0.1731, 0.1754, 0.7269], ["O", 0.3822, 0.3768, 0.9856], ["O", 0.785, 0.0876, 0.8035], ["O", 0.9462, 0.8932, 0.7976], ["O", 0.6042, 0.2181, 0.7136], ["Hf", 0.9897, 0.2381, 0.8922], ["O", 0.7713, 0.0989, 0.6378], ["Ta", 0.6702, 0.1426, 0.922], ["O", 0.6502, 0.648, 0.8667], ["Ta", 0.0836, 0.5687, 0.9155], ["O", 0.4688, 0.8, 0.81], ["O", 0.2902, 0.5266, 0.495], ["O", 0.1302, 0.3374, 0.7386], ["Hf", 0.3162, 0.7478, 0.8506], ["O", 0.5272, 0.4135, 0.6639], ["Ta", 0.9128, 0.4954, 0.8253], ["Ta", 0.2294, 0.487, 0.7746], ["O", 0.879, 0.5797, 0.7125], ["O", 0.8305, 0.3155, 0.7532], ["O", 0.8087, 0.8114, 0.5635], ["Ta", 0.0559, 0.005, 0.8281], ["O", 0.5355, 0.7414, 0.5791], ["O", 0.6891, 0.241, 0.4969], ["O", 0.1033, 0.0864, 0.7742], ["O", 0.3336, 0.1815, 0.7496], ["Hf", 0.4438, 0.2917, 0.8452], ["Ta", 0.9012, 0.6527, 0.5819], ["Ta", 0.6317, 0.2791, 0.648], ["O", 0.3942, 0.342, 0.4658], ["Hf", 0.4571, 0.0929, 0.7118], ["O", 0.0266, 0.2079, 0.9556], ["Ta", 0.4836, 0.5546, 0.6988], ["Ta", 0.7051, 0.2064, 0.7677], ["O", 0.1683, 0.6696, 0.8793], ["O", 0.5628, 0.2214, 0.9608], ["O", 0.2707, 0.0951, 0.6771], ["O", 0.8789, 0.8663, 0.9882], ["O", 0.3826, 0.8633, 0.9859], ["O", 0.0467, 0.7124, 0.5571]]}, "structure_after_r2scan": {"lattice_angstrom": [[10.88, 0.0, 0.0], [0.0, 10.88, 0.0], [0.0, 0.0, 30.437]], "sites_fractional": [["Si", 0.98, 0.9777, 0.4429], ["Si", 0.2683, 0.2642, 0.4503], ["Si", 0.9749, 0.4774, 0.4438], ["Si", 0.2726, 0.7895, 0.4447], ["Si", 0.4791, 0.9921, 0.4449], ["Si", 0.7592, 0.2855, 0.4472], ["Si", 0.4356, 0.4878, 0.4618], ["Si", 0.7674, 0.7854, 0.4415], ["Si", 0.129, 0.3755, 0.4041], ["Si", 0.3689, 0.1288, 0.4016], ["Si", 0.1232, 0.8778, 0.399], ["Si", 0.3732, 0.6293, 0.4061], ["Si", 0.6096, 0.3934, 0.4074], ["Si", 0.8694, 0.1324, 0.4056], ["Si", 0.6228, 0.8873, 0.3998], ["Si", 0.8696, 0.6268, 0.4025], ["Si", 0.0016, 0.2493, 0.3589], ["Si", 0.2496, 0.0026, 0.356], ["Si", 0.9997, 0.7464, 0.357], ["Si", 0.251, 0.5039, 0.3587], ["Si", 0.5034, 0.2549, 0.3593], ["Si", 0.7528, 0.0076, 0.3569], ["Si", 0.501, 0.7483, 0.3585], ["Si", 0.7438, 0.498, 0.3584], ["Si", 0.125, 0.125, 0.3128], ["Si", 0.375, 0.375, 0.3128], ["Si", 0.125, 0.625, 0.3128], ["Si", 0.375, 0.875, 0.3128], ["Si", 0.625, 0.125, 0.3128], ["Si", 0.875, 0.375, 0.3128], ["Si", 0.625, 0.625, 0.3128], ["Si", 0.875, 0.875, 0.3128], ["Si", 0.0, 0.0, 0.2681], ["Si", 0.25, 0.25, 0.2681], ["Si", 0.0, 0.5, 0.2681], ["Si", 0.25, 0.75, 0.2681], ["Si", 0.5, 0.0, 0.2681], ["Si", 0.75, 0.25, 0.2681], ["Si", 0.5, 0.5, 0.2681], ["Si", 0.75, 0.75, 0.2681], ["Si", 0.125, 0.375, 0.2234], ["Si", 0.375, 0.125, 0.2234], ["Si", 0.125, 0.875, 0.2234], ["Si", 0.375, 0.625, 0.2234], ["Si", 0.625, 0.375, 0.2234], ["Si", 0.875, 0.125, 0.2234], ["Si", 0.625, 0.875, 0.2234], ["Si", 0.875, 0.625, 0.2234], ["Si", 0.0, 0.25, 0.1787], ["Si", 0.25, 0.0, 0.1787], ["Si", 0.0, 0.75, 0.1787], ["Si", 0.25, 0.5, 0.1787], ["Si", 0.5, 0.25, 0.1787], ["Si", 0.75, 0.0, 0.1787], ["Si", 0.5, 0.75, 0.1787], ["Si", 0.75, 0.5, 0.1787], ["Si", 0.125, 0.125, 0.134], ["Si", 0.375, 0.375, 0.134], ["Si", 0.125, 0.625, 0.134], ["Si", 0.375, 0.875, 0.134], ["Si", 0.625, 0.125, 0.134], ["Si", 0.875, 0.375, 0.134], ["Si", 0.625, 0.625, 0.134], ["Si", 0.875, 0.875, 0.134], ["Si", 0.0069, 0.9965, 0.0875], ["Si", 0.2509, 0.245, 0.0883], ["Si", 0.0019, 0.4986, 0.0886], ["Si", 0.249, 0.7496, 0.0882], ["Si", 0.5022, 0.9996, 0.0879], ["Si", 0.7502, 0.2466, 0.0898], ["Si", 0.503, 0.5007, 0.0904], ["Si", 0.7492, 0.7463, 0.0899], ["Si", 0.1271, 0.3712, 0.0438], ["Si", 0.3761, 0.1212, 0.0411], ["Si", 0.1291, 0.87, 0.0384], ["Si", 0.3768, 0.622, 0.046], ["Si", 0.6275, 0.376, 0.0461], ["Si", 0.8768, 0.1226, 0.0451], ["Si", 0.6247, 0.8671, 0.044], ["Si", 0.8672, 0.6172, 0.0447], ["Si", 0.9781, 0.2687, 0.0011], ["Si", 0.2837, 0.9713, 0.994], ["Si", 0.9737, 0.7548, 0.0009], ["Si", 0.277, 0.4763, 0.0021], ["Si", 0.4838, 0.2761, 0.0027], ["Si", 0.7795, 0.9665, 0.0044], ["Si", 0.4834, 0.7569, 0.9996], ["Si", 0.7648, 0.474, 0.9971], ["O", 0.3362, 0.5241, 0.7188], ["Ta", 0.8232, 0.9541, 0.5832], ["Ta", 0.3055, 0.0701, 0.8852], ["O", 0.5215, 0.9239, 0.6908], ["Ta", 0.6279, 0.6526, 0.5316], ["O", 0.6424, 0.6816, 0.6739], ["O", 0.4286, 0.9521, 0.6111], ["O", 0.0581, 0.5075, 0.7727], ["O", 0.7934, 0.3873, 0.664], ["O", 0.7144, 0.8776, 0.6362], ["O", 0.199, 0.2168, 0.4956], ["Ta", 0.9003, 0.0598, 0.6761], ["O", 0.3857, 0.2146, 0.8987], ["O", 0.6437, 0.2837, 0.5859], ["O", 0.9458, 0.9579, 0.629], ["Hf", 0.6463, 0.6964, 0.7995], ["Ta", 0.3455, 0.121, 0.612], ["O", 0.5318, 0.0604, 0.4893], ["O", 0.6838, 0.7457, 0.4849], ["O", 0.81, 0.2433, 0.9104], ["O", 0.8886, 0.8957, 0.7084], ["O", 0.0673, 0.4168, 0.6635], ["O", 0.6154, 0.0769, 0.872], ["O", 0.604, 0.291, 0.8051], ["O", 0.958, 0.0658, 0.8693], ["Ta", 0.5765, 0.5761, 0.9079], ["O", 0.5385, 0.4168, 0.8833], ["O", 0.2574, 0.024, 0.9434], ["O", 0.6752, 0.0346, 0.5635], ["O", 0.8941, 0.7005, 0.6351], ["O", 0.4139, 0.9208, 0.876], ["O", 0.1628, 0.1557, 0.8621], ["O", 0.2089, 0.7493, 0.4916], ["Ta", 0.5348, 0.9741, 0.827], ["O", 0.4285, 0.6377, 0.8798], ["O", 0.0404, 0.1494, 0.6887], ["O", 0.0523, 0.2646, 0.5677], ["O", 0.7266, 0.0194, 0.9569], ["O", 0.038, 0.5322, 0.4897], ["O", 0.2684, 0.645, 0.7974], ["Ta", 0.0963, 0.1206, 0.5348], ["O", 0.1968, 0.9195, 0.8472], ["O", 0.5539, 0.6019, 0.7518], ["Ta", 0.8026, 0.9463, 0.772], ["Ta", 0.5947, 0.1624, 0.5356], ["O", 0.2543, 0.2725, 0.6195], ["O", 0.97, 0.4844, 0.5898], ["O", 0.41, 0.1061, 0.8283], ["O", 0.7, 0.883, 0.8209], ["O", 0.7835, 0.5686, 0.7976], ["O", 0.3811, 0.8855, 0.4604], ["O", 0.0818, 0.4084, 0.9038], ["O", 0.0642, 0.0193, 0.4845], ["O", 0.2104, 0.5045, 0.5742], ["O", 0.7017, 0.511, 0.9503], ["O", 0.4354, 0.1767, 0.5619], ["Ta", 0.1722, 0.598, 0.5196], ["O", 0.9739, 0.5923, 0.8635], ["O", 0.7289, 0.7898, 0.7481], ["O", 0.2094, 0.057, 0.5748], ["O", 0.7641, 0.5691, 0.5512], ["Ta", 0.5302, 0.8343, 0.6375], ["O", 0.2194, 0.5439, 0.9592], ["Hf", 0.9238, 0.4389, 0.703], ["Ta", 0.1199, 0.3862, 0.605], ["O", 0.3279, 0.398, 0.81], ["O", 0.9233, 0.3422, 0.8399], ["O", 0.8753, 0.8779, 0.4597], ["O", 0.9316, 0.0549, 0.5516], ["O", 0.536, 0.6881, 0.9564], ["O", 0.8728, 0.3786, 0.4615], ["O", 0.5294, 0.5364, 0.5029], ["Ta", 0.7989, 0.7484, 0.6859], ["O", 0.423, 0.7031, 0.6588], ["O", 0.0021, 0.6772, 0.9556], ["O", 0.7961, 0.0832, 0.7283], ["O", 0.5801, 0.0412, 0.7696], ["O", 0.8782, 0.3771, 0.9871], ["O", 0.5017, 0.1769, 0.6476], ["Ta", 0.1997, 0.1719, 0.7256], ["O", 0.384, 0.3787, 0.985], ["O", 0.7955, 0.1051, 0.8049], ["O", 0.9555, 0.9076, 0.7955], ["O", 0.6239, 0.2305, 0.7137], ["Hf", 0.9963, 0.2444, 0.8936], ["O", 0.7813, 0.1479, 0.6444], ["Ta", 0.678, 0.1495, 0.9228], ["O", 0.6664, 0.6548, 0.8658], ["Ta", 0.0944, 0.5784, 0.9162], ["O", 0.4819, 0.8091, 0.808], ["O", 0.3029, 0.5266, 0.4906], ["O", 0.18, 0.3345, 0.7366], ["Hf", 0.3264, 0.7532, 0.8494], ["O", 0.5491, 0.4365, 0.6643], ["Ta", 0.9286, 0.4982, 0.8169], ["Ta", 0.2418, 0.4948, 0.7698], ["O", 0.8762, 0.6111, 0.7112], ["O", 0.847, 0.3407, 0.7535], ["O", 0.8293, 0.8044, 0.5564], ["Ta", 0.0676, 0.0163, 0.8275], ["O", 0.5593, 0.7388, 0.5782], ["O", 0.7, 0.2435, 0.4954], ["O", 0.1194, 0.0945, 0.7735], ["O", 0.3594, 0.1684, 0.7492], ["Hf", 0.453, 0.3011, 0.8433], ["Ta", 0.9132, 0.641, 0.5786], ["Ta", 0.6519, 0.2903, 0.6465], ["O", 0.3956, 0.3394, 0.4641], ["Hf", 0.4851, 0.0955, 0.7097], ["O", 0.0279, 0.2052, 0.9563], ["Ta", 0.4938, 0.5768, 0.6947], ["Ta", 0.7232, 0.225, 0.768], ["O", 0.1891, 0.6873, 0.8853], ["O", 0.5655, 0.2267, 0.9601], ["O", 0.2973, 0.087, 0.6761], ["O", 0.8795, 0.8658, 0.9871], ["O", 0.3862, 0.8644, 0.9841], ["O", 0.0616, 0.699, 0.5582]]}, "definitions": "The barrier for holes is the channel's valence edge less the insulator's, and that for electrons is the insulator's conduction edge less the channel's. By our own rule, the glass's valence edge passes over one filled level for every 20 anions, which in oxides usually puts it 0.2 to 0.7 eV under the highest, and with nitrogen can put it further. Its conduction edge passes over up to as many empty levels that are spread over fewer than ten atoms.", "run_times": ["r²SCAN and HSE06 on the channel's crystal in our DFT code (8 atoms): 26 s on 16 vCPUs (Intel Xeon).", "melt, quench and vibrations of the glass with PET-MAD, 6 runs (102 atoms): 1,448 to 2,273 s each on 4 vCPUs (AMD EPYC).", "r²SCAN relaxation of the glass in our DFT code, 6 runs (102 atoms): 154 to 651 s each on 16 vCPUs (AMD EPYC, Intel Xeon).", "levels of the glass in our DFT code, once with HSE06 and twice with dielectric-dependent PBE0, 6 runs (102 atoms): 283 to 591 s each on 16 vCPUs (AMD EPYC, Intel Xeon).", "melt and quench of the insulator on the channel with PET-MAD, 10 runs (206 atoms): 830 to 1,668 s each on 16 vCPUs (AMD EPYC, Intel Xeon).", "r²SCAN relaxation of the stack in our DFT code, 10 runs (206 atoms): 99 to 617 s each on 16 vCPUs (AMD EPYC, Intel Xeon)."]}